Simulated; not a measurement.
{"formula": "Nd3CoAlS7", "space_group": "P6_3", "property": "electric field gradients and quadrupole couplings", "method": {"name": "r²SCAN", "program": "our DFT code", "known_error": "In our tests on 74 crystals, none a known magnet or with a U, 83 quadrupole couplings lay typically 10% from the measured ones, but small ones can be far off, and in four salts with nearly degenerate d orbitals Fe's Mössbauer splittings were mostly 1.6 to 3 times too large."}, "notes": ["The gradients are for atoms at rest. Vzz is the tensor's principal value of largest size. A coupling is the size of eQVzz/h, for the isotope's tabulated quadrupole moment Q (Stone, IAEA, INDC(NDS)-0833, 2021). A site's number counts its element's sites in the structure's order.", "Any hyperfine field from the 4f moments of Nd is left out.", "The remaining notes are on the crystal's structure and ground state.", "Nd is calculated as trivalent, with its 4f electrons held in the core, so their moment and levels are left out. Its PAW file is pslibrary's, regenerated with an added f projector that was set by agreement with VASP.", "r²SCAN can choose the wrong magnetic order, or give one to a crystal that really has none."], "caution": "The crystal's structure or ground state is in some doubt; see the notes after the results.", "values": {"sites": {"Nd": {"Vzz_1e21_V_per_m2": null}, "Co": {"Vzz_1e21_V_per_m2": -9.71, "asymmetry": 0.36, "isotope": "59Co", "quadrupole_coupling_size_MHz": 98.6, "highest_NQR_line_MHz": 20.8}, "Al": {"Vzz_1e21_V_per_m2": -0.21, "asymmetry": 0.12, "Vzz_axis": "towards a neighbouring S", "isotope": "27Al", "quadrupole_coupling_size_MHz": 0.738, "highest_NQR_line_MHz": 0.221}, "S1": {"Vzz_1e21_V_per_m2": 4.14, "asymmetry": 0.01, "isotope": "33S", "quadrupole_coupling_size_MHz": 6.95, "highest_NQR_line_MHz": 3.47}, "S2": {"Vzz_1e21_V_per_m2": -3.96, "asymmetry": 0.27, "isotope": "33S", "quadrupole_coupling_size_MHz": 6.65, "highest_NQR_line_MHz": 3.36}, "S3": {"Vzz_1e21_V_per_m2": 2.78, "asymmetry": 0.27, "isotope": "33S", "quadrupole_coupling_size_MHz": 4.66, "highest_NQR_line_MHz": 2.36}}}, "structure": {"cell": {"a": 9.903, "c": 6.196}, "sites": [["Nd", "6c", 0.153, 0.3765, 0], ["Co", "2a", 0, 0, 0.3145], ["Al", "2b", "1/3", "2/3", 0.4237], ["S", "2b", "1/3", "2/3", 0.7826], ["S", "6c", 0.0961, 0.23, 0.5806], ["S", "6c", 0.095, 0.5719, 0.278]], "relaxed_in": "r²SCAN", "starting_structure": "a calculated one from the Materials Project"}, "ground_state": {"method": "r²SCAN", "program": "our DFT code", "energy_above_hull_meV_per_atom": 12, "magnetic_order_without_4f_moments": "antiferromagnetic", "kind_of_order_is_decided_in_this_method": false}, "notes_on_the_results": {"notes": ["In 10²¹ V/m², Vzz comes out as −10.7 (asymmetry 0.52) at Nd. That isn't given as a value, since the 4f electrons are frozen as a round shell, which leaves out their own gradient.", "Among the atoms of Al, Vzz lies along 2 different directions.", "By Löwdin's projections, Al's p orbital along the axis of Vzz holds 0.57 electrons, and the two across it 0.55 each on average. These counts move charge from anions to cations, so they compare only between sites with like neighbours, and to about 0.03 electron. In our tests an imbalance of under 0.2 electron followed the gradient poorly.", "The gradients are those of the magnetic state, whose order, uneven filling of the orbitals or slight distortion can give a site a gradient or an asymmetry that the structure's symmetry forbids. Where it makes a site's atoms differ, the largest is given. Vzz runs from −3.96 to −2.64 at S2. An NQR line leaves out the hyperfine field of that order, which would split it.", "The remaining notes are on the crystal's structure and ground state.", "In its magnetic order, a distortion shifts atoms by up to 0.02 Å, which is averaged out in the structure that is given.", "Without a U, the gap in r²SCAN of a compound with moments on an open d shell can be several times too narrow."]}, "run_times": {"this_property": ["Our DFT code, r²SCAN single point with electric field gradients (48 atoms, 48 k-points, spin-polarised): 26 min on 32 vCPUs (Intel Xeon).", "Our DFT code, r²SCAN single point, with its SCF unconverged (48 atoms, 48 k-points, spin-polarised): 25 min on 16 vCPUs (AMD EPYC).", "Our DFT code, r²SCAN single point (48 atoms, 48 k-points, spin-polarised): 14 min on 32 vCPUs (AMD EPYC).", "Together these used 28 vCPU-hours."]}}